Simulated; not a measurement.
{"step": "RuH(PF2)2(PF3)2* → RuH(PF2)2(PF3)* + PF3*", "face": "Ru(0001)", "about": "Part of a network of reactions for the thermal atomic layer deposition of Ru on itself. The slab was cut from the crystal at rev-vdW-DF2's lattice (a = 2.711, c = 4.276 Å), and is 6.4 Å thick, with its lowest 50% of atoms held. In rev-vdW-DF2's tests of this slab with Cl, CO and an adatom, a finer k-mesh than the energies' moved an energy of adsorption by up to 0.01 eV (0.5%), a wider cell (where the site was the same) by 0.01 eV (0.6%), and more held layers by 0.07 eV (3.3%), where the percentages are of those energies' mean size.", "method": "Plane-wave PAW DFT in our DFT code. rev-vdW-DF2 made the structures and vibrations, from starts that learned potentials proposed, and r²SCAN+rVV10, optB88-vdW and RPBE are single points on those structures. optB88-vdW is close kin to rev-vdW-DF2, so their agreement shows little, and RPBE has no dispersion, so it binds large fragments too weakly. A star marks what is adsorbed. Each fragment is alone in its cell on a clean face, where a film that grows is crowded and rough. Energies are electronic, with no zero-point energy unless they say so. The slab is Ru100, with its lowest 50 atoms held, in a cell of 1.59 nm² by 25 Å, with a dipole correction. Its k-mesh is 2×2 shifted for structures and 3×3 shifted for energies, which are extrapolated from a Gaussian smearing of 0.2 eV. Each energy had a search for lower electronic states. rev-vdW-DF2's also tested for a magnet, and the other methods have spin only where it found one. Wavenumbers are with the slab held still, so by the reduced mass the stretch of a bond to one of its atoms is too low, by up to about half where that atom is much the lighter. Reactants and products are each at their lowest found, and apart, from runs that aren't among those timed here. Atoms count as bonded within 1.22 times the sum of their covalent radii plus 0.1 Å, and hollows of different stacking aren't told apart.", "search": "The learned potential PET-MAD began 18 scans and 40 guesses with the bonds half made, and refined the lowest, which it also tried at 24 other places. Another learned potential climbed from 32 copies of the lowest tops. DFT tried 3 of the lowest paths, and a lower one may exist. Moves between sites and conformers are taken to be faster than the step. One calculator jumped between all these structures, which is the likely cause of any warning on its trajectory's energy.", "known_errors": ["Against 15 barriers of small molecules on Ru, Rh, Ir and NiAl, derived from measurements (three are those of functionals that match molecular beams, one of them RPBE), the mean absolute error was 0.41 eV (46% of the mean size) in rev-vdW-DF2, 0.50 (55%) in r²SCAN+rVV10, 0.35 (39%) in optB88-vdW and 0.16 (18%) in RPBE. On average rev-vdW-DF2 put the 7 from the gas 0.56 eV (77%) too low, the 5 splittings on the surface 0.29 eV (31%) too low and the 3 recombinations 0.28 eV (22%) too high. In rev-vdW-DF2, 29 differences between them of over 0.2 eV (0.87 on average) were 58% off, and 86% had the right sign. So rev-vdW-DF2 missed our pass mark (0.2 eV and 25%, with differences under 50% off and 85% right in sign). RPBE met it. Trends between faces are barely tested. No measured case had a halogen, a precursor or a large ligand, or was on Mo or a silicide.", "In all 26 whole reactions that were checked against tabulated enthalpies (of metal halides, carbonyls and RuO₄), all four methods put the way from the gaseous precursor to the film too far uphill, by a mean 1.6 to 1.9 eV a molecule (47% to 57% of the mean size). Their spread doesn't show this error, and how it's shared among the steps is unknown.", "A random 162 steps were searched again on PET-MAD alone, about three times as hard and from another seed. In rev-vdW-DF2 its top was over 0.1 eV lower (about 14% of a typical barrier) in 24, and that much higher in 11. Only 10 of the lower ones were converged saddles that lead to the products, and those were at most 0.5 eV lower.", "As a test of the program alone, VASP made r²SCAN+rVV10 single points on the same structures for 1099 steps of smaller fragments without spin. Its barriers differed from our DFT code's by a mean 0.004 eV (0.6% of their mean size), and by at most 0.03."], "outcome": "The top is a saddle that was converged on DFT's forces, with a negative curvature along its mode. DFT relaxations from its two sides gave the structures before and after it. Those could stop at 0.05 eV/Å, so either may be a shelf and no true minimum.", "top_above_the_reactants_eV": {"rev-vdW-DF2": 0.47, "r²SCAN+rVV10": 0.51, "optB88-vdW": 0.48, "RPBE": 0.63, "range": "0.16 eV, 31% of their mean size (0.04 eV without RPBE)"}, "reaction_energy_eV": {"rev-vdW-DF2": -0.39, "r²SCAN+rVV10": -0.33, "optB88-vdW": -0.32, "RPBE": -0.57, "range": "0.25 eV, 62% of their mean size (0.07 eV without RPBE)", "signs": "agree"}, "rates": {"about": "By transition-state theory, at kT/h over the highest in free energy of the top and the two sides, with no tunnelling, diffusion or count of equivalent paths. Where two fragments meet, a constant is per site, and is to be multiplied by both coverages. The adsorbate's atoms vibrate harmonically on a rigid slab, with imaginary modes and those under 50 cm⁻¹ raised to that, which understates the entropy of what is loosely bound.", "°C": [200, 300, 400], "forward": {"rev-vdW-DF2_zero_point_change_to_the_top_eV": -0.04, "rev-vdW-DF2_prefactor_over_the_top_at_300_°C_per_s": "1.1e+12", "log10_rate_constant_per_s": {"rev-vdW-DF2": [7.4, 8.3, 8.8], "r²SCAN+rVV10": [7.0, 7.9, 8.6], "optB88-vdW": [7.4, 8.2, 8.8], "RPBE": [5.7, 6.9, 7.7], "range": [1.7, 1.4, 1.1], "range_without_RPBE": [0.4, 0.4, 0.2]}}, "backward": {"rev-vdW-DF2_zero_point_change_to_the_top_eV": 0.02, "rev-vdW-DF2_prefactor_over_the_top_at_300_°C_per_s": "3.3e+11", "log10_rate_constant_per_s": {"rev-vdW-DF2": [2.2, 3.8, 4.9], "r²SCAN+rVV10": [2.4, 4.0, 5.1], "optB88-vdW": [2.9, 4.4, 5.4], "RPBE": [-1.4, 0.8, 2.4], "range": [4.3, 3.6, 3.0], "range_without_RPBE": [0.7, 0.6, 0.5]}}}, "in_rev-vdW-DF2": {"apart": {"RuH(PF2)2(PF3)2*": "Ru to 3 Ru; P to 1 Ru; P to 3 Ru; H to 1 Ru", "RuH(PF2)2(PF3)*": "Ru to 3 Ru; P to 3 Ru (×2); H to 1 Ru", "PF3*": "P to 1 Ru"}, "along_the_path": {"before": {"eV_against_the_top_on_the_structures_mesh": -0.01, "parting_Ru1–P3_Å": 2.54, "bonded": "Ru to 3 Ru; F to 1 Ru; P to 1 Ru (×2); P to 3 Ru; H to 1 Ru"}, "top": {"eV_against_the_top_on_the_structures_mesh": 0.0, "parting_Ru1–P3_Å": 2.72, "bonded": "Ru to 3 Ru; F to 1 Ru; P to 1 Ru (×2); P to 2 Ru; H to 1 Ru"}, "after": {"eV_against_the_top_on_the_structures_mesh": -0.85, "parting_Ru1–P3_Å": 4.19, "bonded": "Ru to 3 Ru; P to 1 Ru; P to 3 Ru (×2); H to 1 Ru"}}, "at_the_top": {"bonds_to_the_slab_Å": {"Ru1–Ru(s)": [2.52, 2.87, 2.91], "F2–Ru(s)": [2.29], "P3–Ru(s)": [2.24], "P11–Ru(s)": [2.27], "P14–Ru(s)": [2.39, 2.7], "H16–Ru(s)": [1.79]}, "own_bonds_Å": {"Ru1–P3": 2.72, "F2–P3": 1.72, "P3–F4": 1.59, "P3–F5": 1.58, "Ru1–P7": 2.23, "F6–P7": 1.57, "P7–F8": 1.58, "P7–F9": 1.57, "Ru1–P11": 2.26, "F10–P11": 1.6, "P11–F12": 1.6, "Ru1–P14": 2.34, "F13–P14": 1.62, "P14–F15": 1.61, "Ru1–H16": 1.87}, "bader_charge_e": -0.6, "bader_charges_e": {"Ru1": 0.06, "F2": -0.77, "P3": 2.1, "F4": -0.8, "F5": -0.79, "F6": -0.78, "P7": 2.4, "F8": -0.78, "F9": -0.79, "F10": -0.8, "P11": 1.55, "F12": -0.8, "F13": -0.8, "P14": 1.4, "F15": -0.79}, "work_function_eV": {"clean": 5.29, "with_it": 5.87}, "d_band_centre_of_the_bonded_atoms_when_clean_eV": -1.46, "largest_move_of_a_slab_atom_Å": 0.2, "wavenumbers_cm-1": "14i 20 32 38 49 53 67 83 98 113 128 154 158 160 164 172 176 181 194 194 197 200 249 258 275 313 320 351 358 366 373 394 411 480 485 496 573 710 739 760 764 773 814 836 843 847 953 1243", "structure_Å": "Ru1 0.00 0.00 2.23; F2 4.36 -0.79 2.25; P3 2.66 -0.58 2.34; F4 2.91 0.64 3.32; F5 2.57 -1.79 3.35; F6 0.72 -1.14 5.28; P7 0.05 0.02 4.46; F8 0.71 1.24 5.20; F9 -1.33 0.03 5.21; F10 -1.56 2.67 3.17; P11 -1.79 1.38 2.24; F12 -3.08 0.85 3.03; F13 -0.35 -3.18 2.91; P14 -1.19 -2.02 2.16; F15 -2.41 -2.01 3.20; H16 0.80 1.65 1.84; Ru(s) -0.79 -0.58 -0.10; Ru(s) 2.00 -0.59 0.19; Ru(s) 0.62 1.78 0.07; Ru(s) 4.70 -0.59 0.00; Ru(s) -2.13 1.79 0.03; Ru(s) -2.05 -2.89 0.10"}}, "notes": ["Whatever has over nine atoms other than H is in a wider cell than the rest. Each energy is taken against its own cell's clean slab."], "run_times": ["a search for a fragment's poses with the learned potential PET-MAD (116 atoms): 972 s on 16 vCPUs (AMD EPYC).", "a search for a step's saddles with the learned potential PET-MAD (116 atoms): 2,958 s on 16 vCPUs (AMD EPYC).", "rev-vdW-DF2 search for a saddle and its ends in our DFT code, with the learned potential PET-MAD choosing the steps, 2 runs (116 atoms): 1,365 to 1,401 s each on 16 vCPUs (AMD EPYC).", "rev-vdW-DF2 relaxation of a slab in our DFT code (100 atoms): 82 s on 16 vCPUs (AMD EPYC).", "rev-vdW-DF2 single point on a slab in our DFT code, with a search for lower electronic states, 3 runs (100 to 116 atoms): 47 to 930 s each on 16 vCPUs (AMD EPYC).", "r²SCAN+rVV10 single point on a slab in our DFT code, with a search for lower electronic states, 2 runs (100 to 116 atoms): 266 to 595 s each on 16 vCPUs (AMD EPYC, Intel Xeon).", "optB88-vdW single point on a slab in our DFT code, with a search for lower electronic states, 2 runs (100 to 116 atoms): 78 to 128 s each on 16 vCPUs (AMD EPYC).", "RPBE single point on a slab in our DFT code, with a search for lower electronic states, 2 runs (100 to 116 atoms): 54 to 130 s each on 16 vCPUs (AMD EPYC).", "searches for saddles and their ends with a learned potential, and not DFT (116 atoms): 9 s on one shared H100.", "rev-vdW-DF2 force constants of an adsorbate by finite differences in our DFT code, 3 runs (116 atoms): 1,212 to 1,760 s each on 16 vCPUs (AMD EPYC)."]}